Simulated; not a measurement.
{"conductor": "IrSi (MnP type)", "space_group": "Pnma (62)", "shape": "a free-standing (101) film with both faces ending in Ir that, as cut, lies 0.21 Å above the next layer, of Si", "atoms_in_the_bare_cut's_repeat": "Ir4Si4", "nominal_thickness_nm_at_r²SCAN's_lattice": 0.42, "series": ["The (101) films of IrSi (MnP type) with both faces ending in Ir that, as cut, lies 0.21 Å above the next layer, of Si"], "about": "The ballistic conductance counts the channels that are open along the current, with the atoms at rest. It's the most that this perfect periodic structure could pass, with ideal contacts, and isn't a resistivity: a real line conducts far less once it's longer than a mean free path, and roughness can scatter its surface's states most.", "method": "Plane-wave PAW DFT in VASP, in r²SCAN, PBEsol, RPBE and PBEsol+SOC, at 450 eV, with the datasets Si and Ir, about 15 Å of vacuum and no dipole correction. The structure is r²SCAN's, and in PBEsol and RPBE it's scaled evenly to that method's own bulk volume, without being relaxed again. PBEsol+SOC adds spin–orbit coupling to PBEsol's converged potential, without further self-consistency. The self-consistent run, which gives the work function, has a Gaussian smearing of 0.06 eV, and k-points that span 60 Å or more. In its fixed potential we took the bands and their slopes at 246 k-points in r²SCAN, on a mesh that is 2 times as fine near the Fermi level. Our own script then continued each level linearly across its cell of that mesh, found the chemical potential at 300 K, and averaged the number of open channels over the electrons' energies. The bulk's values are calculated likewise, along the same direction. The nominal thickness is that of a layer that holds the conductor's atoms at the bulk's mean volume for an atom. The excess energy is at 0 K, over as much of the bulk crystal as its atoms make. 1 fΩ m² is 10⁻¹⁵ Ω m², and one quantum is 77.5 µS.", "structure_found_by": "It's a flat cut through the crystal. It keeps r²SCAN's bulk lattice along its plane, in the shortest repeat. PBEsol relaxed all its atoms, both as cut and from a shaken start with no symmetry. The shaken one ended no lower, to within 5 meV, so r²SCAN then relaxed the other. Longer repeats and other packings weren't searched, so it needn't be the lowest form, and a real film might reconstruct or break up. r²SCAN's relaxation has 0.1 eV of smearing, and k-points that span 40 Å or more. With those it also tried a start with parallel moments and one with mixed signs. No moment of 0.1 μB stayed that lowers the cell by 3 meV, so the final runs start with no spin.", "tests": "Our sums gave free electrons' exact conductance within 1% in one, two and three dimensions, but they can miscount at a node or a small gap, usually upwards, unless the mesh there is very fine. Several metals' bulk conductances are within about 1% of those that a second code, our DFT code, gave by another method, and CoSi's and CuAl2's within 3%. A finer mesh moved most tested bulks' by at most about 1%. In seven films, of Cu, Ru, Mo, NiAl, MoP, CoSi and NbAs, a cutoff of 600 eV, 5 Å more vacuum, denser k-points or a finer mesh for the bands moved r²SCAN's conductance by at most 1.1%, its excess energy by 0.4% and its work function by 0.03 eV (0.7%). ", "lab_check": "The conductance hasn't been checked against measurements. The work functions missed our check, on 24 clean faces of ten elements, in films of 1.5 nm or more, against Derry, Kern and Worth's recommended values (as arXiv:1902.07811 quotes them). On average r²SCAN's were 0.28 eV (5.9%) off, PBEsol's 0.20 eV (4.2%) and RPBE's 0.41 eV (8.7%), mostly too low, where our mark was 5%. Their changes between faces were 38 to 43% off, against a mark of 35%, though about 89% had the right sign.", "doubts": ["Some of these results are doubtful; see the notes after them."], "results": {"r²SCAN": {"ballistic_conductance_along": {"[010]": {"in_quanta_of_2e2_over_h_per_nm_of_width": 3.11, "per_area_of_the_cross_section_per_fOhm_m2": 0.579, "the_bulk's_per_fOhm_m2": 0.681, "over_the_bulk's": 0.851, "quanta_with_the_chemical_potential_shifted_by_eV": {"-0.2": 3.5, "-0.1": 3.46, "+0.1": 2.81, "+0.2": 2.87}, "conductivity_over_the_bulk's_if_all_states_had_one_lifetime": 0.782}, "[10-1]": {"in_quanta_of_2e2_over_h_per_nm_of_width": 2.17, "per_area_of_the_cross_section_per_fOhm_m2": 0.404, "the_bulk's_per_fOhm_m2": 0.259, "over_the_bulk's": 1.56, "quanta_with_the_chemical_potential_shifted_by_eV": {"-0.2": 2.08, "-0.1": 2.22, "+0.1": 1.72, "+0.2": 1.79}, "conductivity_over_the_bulk's_if_all_states_had_one_lifetime": 2.2}}, "density_of_states_at_the_chemical_potential_per_eV_and_atom_of_the_conductor": 0.401, "the_bulk's_density_of_states": 0.323, "work_function_eV": 5.1, "excess_energy_eV_per_atom": 0.836, "excess_energy_per_nominal_surface_J_m2": 1.96}, "PBEsol": {"lengths_scaled_by": 0.9965, "ballistic_conductance_along": {"[010]": {"in_quanta_of_2e2_over_h_per_nm_of_width": 3.21, "per_area_of_the_cross_section_per_fOhm_m2": 0.6, "the_bulk's_per_fOhm_m2": 0.693, "over_the_bulk's": 0.865, "quanta_with_the_chemical_potential_shifted_by_eV": {"-0.2": 3.46, "-0.1": 3.5, "+0.1": 2.9, "+0.2": 3.19}, "conductivity_over_the_bulk's_if_all_states_had_one_lifetime": 0.792}, "[10-1]": {"in_quanta_of_2e2_over_h_per_nm_of_width": 2.25, "per_area_of_the_cross_section_per_fOhm_m2": 0.421, "the_bulk's_per_fOhm_m2": 0.271, "over_the_bulk's": 1.55, "quanta_with_the_chemical_potential_shifted_by_eV": {"-0.2": 2.16, "-0.1": 2.2, "+0.1": 1.77, "+0.2": 2.19}, "conductivity_over_the_bulk's_if_all_states_had_one_lifetime": 2.14}}, "density_of_states_at_the_chemical_potential_per_eV_and_atom_of_the_conductor": 0.472, "the_bulk's_density_of_states": 0.352, "work_function_eV": 5.1, "excess_energy_eV_per_atom": 0.878, "excess_energy_per_nominal_surface_J_m2": 2.08}, "RPBE": {"lengths_scaled_by": 1.0094, "ballistic_conductance_along": {"[010]": {"in_quanta_of_2e2_over_h_per_nm_of_width": 3.14, "per_area_of_the_cross_section_per_fOhm_m2": 0.579, "the_bulk's_per_fOhm_m2": 0.676, "over_the_bulk's": 0.857, "quanta_with_the_chemical_potential_shifted_by_eV": {"-0.2": 3.48, "-0.1": 3.47, "+0.1": 2.85, "+0.2": 3.22}, "conductivity_over_the_bulk's_if_all_states_had_one_lifetime": 0.779}, "[10-1]": {"in_quanta_of_2e2_over_h_per_nm_of_width": 2.21, "per_area_of_the_cross_section_per_fOhm_m2": 0.407, "the_bulk's_per_fOhm_m2": 0.267, "over_the_bulk's": 1.53, "quanta_with_the_chemical_potential_shifted_by_eV": {"-0.2": 2.14, "-0.1": 2.18, "+0.1": 1.78, "+0.2": 2.41}, "conductivity_over_the_bulk's_if_all_states_had_one_lifetime": 2.17}}, "density_of_states_at_the_chemical_potential_per_eV_and_atom_of_the_conductor": 0.487, "the_bulk's_density_of_states": 0.371, "work_function_eV": 4.92, "excess_energy_eV_per_atom": 0.707, "excess_energy_per_nominal_surface_J_m2": 1.63}, "PBEsol+SOC": {"lengths_scaled_by": 0.9965, "ballistic_conductance_along": {"[010]": {"in_quanta_of_2e2_over_h_per_nm_of_width": 2.81, "per_area_of_the_cross_section_per_fOhm_m2": 0.525, "the_bulk's_per_fOhm_m2": 0.68, "over_the_bulk's": 0.773, "quanta_with_the_chemical_potential_shifted_by_eV": {"-0.2": 3.38, "-0.1": 3.09, "+0.1": 2.49, "+0.2": 2.29}, "conductivity_over_the_bulk's_if_all_states_had_one_lifetime": 0.724}, "[10-1]": {"in_quanta_of_2e2_over_h_per_nm_of_width": 1.97, "per_area_of_the_cross_section_per_fOhm_m2": 0.369, "the_bulk's_per_fOhm_m2": 0.262, "over_the_bulk's": 1.41, "quanta_with_the_chemical_potential_shifted_by_eV": {"-0.2": 1.93, "-0.1": 2.01, "+0.1": 1.34, "+0.2": 1.14}, "conductivity_over_the_bulk's_if_all_states_had_one_lifetime": 1.66}}, "density_of_states_at_the_chemical_potential_per_eV_and_atom_of_the_conductor": 0.504, "the_bulk's_density_of_states": 0.356}}, "agreement_on_the_conductance_per_area": {"[010]": {"range_across_methods_as_percent_of_their_mean": 13, "it_is": "below the bulk's in every method"}, "[10-1]": {"range_across_methods_as_percent_of_their_mean": 13, "it_is": "above the bulk's in every method"}}, "inside_the_film": {"about": "In r²SCAN. The shares of the conductance along [010] weigh each state by its projections on the atoms' spheres, which favour d orbitals.", "layers": 6, "spacings_of_the_top_layers_in_the_bulk_and_here_A": [[0.207, -0.581], [0.525, 0.434], [0.987, 1.922]], "percent_of_the_conductance_by_layer_from_the_top": [["Ir2", 44.9], ["Si", 2.7], ["Si", 2.4], ["Si", 2.4], ["Si", 2.7], ["Ir2", 44.9]]}, "structure_in_r²SCAN": {"repeat_A": [[3.2566, 0.0, 0.0], [0.0, 8.3786, 0.0]], "currents'_directions": {"[010]": [1.0, 0.0, 0.0], "[10-1]": [0.0, -1.0, 0.0]}, "atoms_A": [["Ir", 2.442, 5.58, 8.085], ["Ir", 0.814, 1.562, 7.788], ["Si", 2.442, 3.339, 7.355], ["Si", 2.442, 8.014, 7.789], ["Si", 0.814, 5.068, 9.711], ["Si", 0.814, 1.365, 10.145], ["Ir", 2.442, 3.142, 9.712], ["Ir", 0.814, -0.876, 9.415]]}, "notes_on_the_results": {"doubts": ["An atom moved by 0.7 Å from the ideal cut, so this has partly rebuilt itself, and may no longer have the named faces or the crystal's packing."]}, "run_times": ["r²SCAN relaxation of a bulk crystal, in VASP, 2 runs (8 atoms): 68 to 396 s each on 16 vCPUs (AMD EPYC).", "r²SCAN bands of a bulk crystal, in VASP (8 atoms): 623 s on 32 vCPUs (AMD EPYC).", "PBEsol relaxation of a bulk crystal, in VASP, 2 runs (8 atoms): 51 to 245 s each on 16 vCPUs (AMD EPYC).", "PBEsol bands of a bulk crystal, in VASP (8 atoms): 391 s on 32 vCPUs (AMD EPYC).", "RPBE relaxation of a bulk crystal, in VASP, 2 runs (8 atoms): 37 to 242 s each on 16 vCPUs (AMD EPYC).", "RPBE bands of a bulk crystal, in VASP (8 atoms): 320 s on 32 vCPUs (AMD EPYC).", "PBEsol bands with spin–orbit coupling of a bulk crystal, in VASP (8 atoms): 1,345 s on 32 vCPUs (Intel Xeon).", "PBEsol relaxation of a film, in VASP, 2 runs (8 atoms): 431 to 574 s each on 16 vCPUs (AMD EPYC, Intel Xeon).", "r²SCAN relaxation of a film, in VASP (8 atoms): 300 s on 16 vCPUs (Intel Xeon).", "r²SCAN single point of a film, in VASP, 2 runs (8 atoms): 333 to 337 s each on 16 vCPUs (AMD EPYC).", "r²SCAN bands of a film, in VASP (8 atoms): 770 s on 16 vCPUs (AMD EPYC).", "r²SCAN single point of a bulk crystal, in VASP (8 atoms): 359 s on 16 vCPUs (AMD EPYC).", "PBEsol bands of a film, in VASP (8 atoms): 722 s on 16 vCPUs (Intel Xeon).", "PBEsol single point of a bulk crystal, in VASP (8 atoms): 222 s on 16 vCPUs (AMD EPYC).", "RPBE bands of a film, in VASP (8 atoms): 759 s on 16 vCPUs (AMD EPYC).", "RPBE single point of a bulk crystal, in VASP (8 atoms): 170 s on 16 vCPUs (AMD EPYC).", "PBEsol bands with spin–orbit coupling of a film, in VASP (8 atoms): 3,175 s on 16 vCPUs (AMD EPYC)."]}